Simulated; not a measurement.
{"material": "amorphous SiO₂/largely crystalline HfO₂ with an oxide layer of 75% Al and 25% Zr", "family": "dipole layers between amorphous silica and largely crystalline hafnia", "design": {"dopant": "Al", "codopant": "Zr", "share": 25}, "added_cations_1e14_per_cm2": {"Al": 5.44, "Zr": 1.81}, "method": "Learned potentials made this structure. NEP89 quenched the two films, and PET-MAD relaxed them, and then, with every mass set to 25 u, melted the middle of the stack at 5000 K, held it at 3200 K for 4.5 ps, cooled it to 1400 K in 9 ps and then to 100 K, and relaxed it. r²SCAN at 500 eV (PAW, Γ point, dipole correction) then relaxed it for up to 12 steps, towards 0.12 eV/Å. Atoms tagged 0 stayed where the potentials put them, and those tagged 2 moved as one body. The undoped stacks' and crystalline oxides' values were calculated beforehand in the DFT code, with the same PAW files. A threshold shift is the vacuum step of a blank, which is the same stack with a layer of HfO₂, less this stack's.", "check_against_measurements": "This method missed its check: for six elements, differences between mean shifts were 0.32 V off, where 0.25 was allowed and predicting no change gives 0.44. That supports a large change's direction, and not its size. The other quantities are unchecked. Measured with Al alone, in other stacks: +40 mV for each 10¹⁴/cm² (Suarez-Segovia et al., IEEE Electron Device Letters), and +0.12 V for 0.56 nm of its oxide (Zheng et al., IEEE Transactions on Electron Devices, 2022). No measured shift was compared for Zr.", "limits": "There is no silicon channel, gate metal or fixed charge, and the layer was put at the interface by hand. The potentials have no explicit long-range electrostatics. PET-MAD's energies favour large dipoles more than r²SCAN's do, so it probably exaggerates differences between layers. The slab's free faces can set its gap. The melt's height is fixed by an assumed volume for each oxide, which the added thickness mostly repeats.", "note": "This is one small glass. Its step scatters from glass to glass by 0.6 to 1.2 V, depending on the layer, so only the mean of many is a prediction. A state's shares are as the DFT code divides it among the atoms, and another division would give other shares.", "zero_of_the_shifts": "The blank only adds HfO₂ to HfO₂, which should shift nothing, yet its vacuum step lies 0.26 ± 0.05 V from that of the stack with no layer, for an unknown cause. So the zero of these shifts is unsure by about that much, and those from the blank were mostly more negative than the measured ones.", "threshold_shift_of_all_cells_V": {"mean": 0.137, "standard_error": 0.077, "cells": 126, "mean_from_the_stack_with_no_layer": 0.397}, "r2SCAN": {"vacuum_step_hafnia_less_silica_eV": -1.844, "slab_gap_eV": 3.671, "highest_filled_state_shares": {"O": 0.95, "Si": 0.01, "Hf": 0.03, "Al": 0.01, "Zr": 0.0}, "lowest_empty_state_shares": {"O": 0.4, "Si": 0.0, "Hf": 0.6, "Al": 0.0, "Zr": 0.0}, "threshold_shift_V": -0.079, "largest_force_left_eV_per_angstrom": 0.111, "dopants": {"Al": {"effective_coordination_number": 4.3, "oxygen_bond_angstrom": 1.817, "share_of_its_oxygens_on_Si": 0.22, "share_of_its_oxygens_on_Hf": 0.74}, "Zr": {"effective_coordination_number": 4.23, "oxygen_bond_angstrom": 2.014, "share_of_its_oxygens_on_Si": 0.11, "share_of_its_oxygens_on_Hf": 0.67}}, "Si_O_Si_bridges": 43, "oxygens_on_one_Si": 10, "O_O_bonds": 0}, "structure_from_the_learned_potentials": {"cell_angstrom": [10.5, 10.5, 29.0], "elements": "O O O O O Si O Si O O O O Si O Si O Si O Si O O O O Si O Si Si Si O Si O O O Si O Si Si O Si Si O O Si O O Si O Si O O O O O O O Si Si O O O O Si O O O O O O Si O O Si O O O O Hf O Hf Hf Hf Hf O O O O O O O Hf O O O O O O Hf O Hf Hf O O O O O O Hf O O O O Hf O Hf O O O Hf O Hf O O O O Hf O O O O O Hf Hf Hf O O Hf Hf O O Hf O Hf Hf Hf Al Al O O O O Al O O O O O O O Al Zr Al O Zr O Al", "tags": "111010001010100110011111111010010001111111010010001100111010000001000010112111222221212221211121221211112122112121212222221122122212111112112112111111111111111111111", "positions_angstrom": [[4.238, 1.642, 10.795], [2.458, 7.586, 9.978], [5.958, 5.942, 11.762], [7.817, 4.798, 8.202], [0.093, 4.198, 12.331], [1.522, 1.25, 6.452], [5.402, 3.393, 7.945], [4.64, 0.647, 6.583], [6.098, 0.357, 12.902], [2.52, 8.545, 5.632], [4.264, 4.725, 9.955], [1.077, 5.396, 6.932], [4.502, 0.411, 9.73], [9.558, 6.74, 8.163], [8.636, 4.002, 7.046], [9.669, 0.866, 9.535], [2.287, 7.234, 11.533], [3.071, 0.876, 6.338], [10.462, 2.067, 8.805], [4.054, 1.783, 13.676], [2.169, 8.504, 12.488], [7.629, 6.788, 9.975], [7.126, 2.637, 14.505], [9.974, 5.545, 11.714], [10.155, 1.601, 12.007], [3.944, 8.452, 15.331], [4.004, 2.31, 15.239], [1.106, 8.886, 6.349], [9.592, 2.44, 16.198], [4.436, 5.568, 5.95], [0.708, 10.421, 5.889], [0.641, 2.948, 10.0], [4.964, 9.688, 5.949], [10.241, 6.297, 6.744], [1.336, 2.779, 5.846], [6.612, 9.981, 11.703], [4.566, 5.167, 11.479], [7.926, 0.239, 11.174], [3.768, 2.381, 12.191], [9.501, 0.395, 11.101], [3.289, 6.062, 11.929], [9.598, 5.137, 10.206], [2.011, 4.146, 6.478], [10.156, 9.523, 11.629], [1.316, 8.785, 7.975], [4.153, 4.334, 8.43], [2.157, 2.587, 12.118], [5.995, 3.208, 6.421], [0.04, 7.7, 5.966], [4.352, 5.691, 7.571], [0.627, 6.753, 11.799], [8.637, 6.287, 12.362], [7.597, 3.036, 6.315], [9.241, 5.176, 6.077], [3.053, 10.16, 9.599], [0.649, 2.819, 11.615], [7.259, 6.891, 11.558], [9.753, 3.099, 7.787], [6.983, 8.399, 12.008], [5.626, 4.54, 5.556], [3.855, 8.33, 7.87], [4.02, 8.399, 6.241], [4.667, 7.1, 5.504], [5.421, 1.825, 5.817], [1.115, 1.322, 7.996], [5.562, 9.929, 10.446], [2.792, 3.655, 7.831], [5.012, 0.698, 8.167], [2.661, 8.774, 8.893], [3.067, 4.83, 5.436], [4.548, 3.799, 12.298], [8.626, 5.834, 9.132], [6.003, 0.528, 19.933], [3.805, 2.607, 18.028], [2.192, 1.964, 23.562], [7.126, 7.774, 17.981], [5.126, 7.058, 18.501], [5.661, 5.594, 19.834], [7.441, 8.362, 23.135], [2.19, 5.776, 22.04], [0.441, 8.363, 23.138], [0.441, 3.112, 23.137], [7.441, 6.889, 21.747], [10.476, 9.934, 17.503], [0.44, 9.614, 21.553], [5.157, 9.393, 14.864], [0.442, 1.64, 21.748], [5.692, 7.217, 23.561], [0.442, 4.363, 21.555], [6.786, 8.85, 15.937], [9.189, 9.656, 23.509], [2.045, 10.444, 19.848], [2.148, 5.407, 19.907], [4.4, 3.887, 15.399], [9.19, 1.964, 23.561], [0.866, 1.946, 18.118], [3.942, 8.362, 23.139], [7.44, 1.639, 21.747], [5.572, 1.477, 18.153], [5.69, 5.775, 22.039], [9.583, 7.232, 16.523], [2.344, 2.771, 19.969], [5.741, 3.08, 19.505], [9.07, 5.044, 14.948], [2.19, 7.215, 23.564], [8.958, 8.233, 19.724], [5.69, 0.526, 22.037], [9.191, 7.215, 23.563], [5.425, 8.594, 19.72], [3.776, 5.482, 17.869], [3.939, 4.362, 21.556], [0.219, 9.332, 19.468], [7.44, 9.613, 21.552], [8.958, 6.736, 18.338], [3.939, 9.612, 21.554], [9.21, 5.384, 19.872], [2.188, 9.657, 23.512], [2.19, 0.527, 22.038], [0.441, 6.89, 21.748], [9.191, 0.527, 22.036], [5.691, 1.966, 23.562], [5.69, 4.407, 23.514], [7.637, 10.41, 15.203], [9.218, 0.25, 19.783], [7.441, 3.111, 23.138], [3.941, 1.64, 21.749], [9.238, 2.818, 19.336], [3.94, 6.888, 21.751], [7.438, 4.362, 21.554], [2.188, 4.406, 23.515], [7.558, 3.992, 19.338], [9.191, 5.776, 22.039], [7.267, 9.41, 19.47], [0.565, 7.521, 18.616], [3.932, 0.172, 18.383], [3.314, 5.546, 15.699], [3.941, 4.08, 19.438], [9.19, 4.405, 23.511], [4.799, 7.837, 16.669], [9.15, 1.271, 17.902], [5.691, 9.657, 23.511], [0.599, 3.713, 19.543], [0.797, 8.398, 16.272], [3.941, 3.111, 23.139], [2.075, 6.498, 18.452], [9.064, 6.788, 14.861], [2.521, 9.186, 15.61], [2.487, 2.023, 15.776], [3.733, 7.054, 14.518], [0.855, 4.622, 17.802], [6.447, 0.985, 14.489], [5.221, 1.419, 15.938], [7.759, 5.114, 17.681], [7.366, 10.485, 17.779], [1.721, 4.628, 15.103], [3.208, 7.828, 19.026], [1.982, 6.854, 16.684], [10.421, 7.99, 14.334], [0.436, 8.476, 12.721], [7.978, 3.688, 15.821], [2.545, 1.399, 18.693], [7.473, 7.443, 14.848], [0.981, 3.231, 16.26], [7.406, 2.525, 17.658], [3.754, 9.42, 19.662]]}, "structure_after_r2SCAN": {"cell_angstrom": [10.5, 10.5, 29.0], "elements": "O O O O O Si O Si O O O O Si O Si O Si O Si O O O O Si O Si Si Si O Si O O O Si O Si Si O Si Si O O Si O O Si O Si O O O O O O O Si Si O O O O Si O O O O O O Si O O Si O O O O Hf O Hf Hf Hf Hf O O O O O O O Hf O O O O O O Hf O Hf Hf O O O O O O Hf O O O O Hf O Hf O O O Hf O Hf O O O O Hf O O O O O Hf Hf Hf O O Hf Hf O O Hf O Hf Hf Hf Al Al O O O O Al O O O O O O O Al Zr Al O Zr O Al", "tags": "111010001010100110011111111010010001111111010010001100111010000001000010112111222221212221211121221211112122112121212222221122122212111112112112111111111111111111111", "positions_angstrom": [[4.265, 1.61, 10.763], [2.443, 7.614, 9.998], [5.899, 5.871, 11.78], [7.817, 4.798, 8.202], [0.051, 4.152, 12.33], [1.522, 1.25, 6.452], [5.402, 3.393, 7.945], [4.64, 0.647, 6.583], [5.854, 0.108, 12.814], [2.52, 8.545, 5.632], [4.267, 4.658, 9.966], [1.077, 5.396, 6.932], [4.508, 0.38, 9.702], [9.558, 6.74, 8.163], [8.636, 4.002, 7.046], [9.647, 0.873, 9.552], [2.22, 7.193, 11.526], [3.071, 0.876, 6.338], [10.462, 2.067, 8.805], [3.911, 1.563, 13.581], [2.048, 8.406, 12.546], [7.6, 6.734, 9.986], [6.716, 2.333, 14.422], [9.934, 5.477, 11.689], [10.124, 1.573, 12.02], [3.567, 8.053, 15.207], [3.691, 1.944, 15.167], [1.106, 8.886, 6.349], [9.219, 2.027, 16.084], [4.436, 5.568, 5.95], [0.708, 10.421, 5.889], [0.619, 2.949, 9.999], [4.964, 9.688, 5.949], [10.241, 6.297, 6.744], [1.336, 2.779, 5.846], [6.567, 9.883, 11.626], [4.505, 5.093, 11.497], [7.878, 0.246, 11.246], [3.724, 2.296, 12.148], [9.46, 0.371, 11.109], [3.211, 5.992, 11.857], [9.559, 5.079, 10.191], [2.011, 4.146, 6.478], [10.098, 9.489, 11.639], [1.316, 8.785, 7.975], [4.153, 4.334, 8.43], [2.126, 2.547, 12.055], [5.995, 3.208, 6.421], [0.04, 7.7, 5.966], [4.352, 5.691, 7.571], [0.554, 6.698, 11.719], [8.579, 6.184, 12.375], [7.597, 3.036, 6.315], [9.241, 5.176, 6.077], [3.047, 10.162, 9.594], [0.614, 2.785, 11.605], [7.199, 6.806, 11.556], [9.753, 3.099, 7.787], [6.983, 8.328, 11.951], [5.626, 4.54, 5.556], [3.855, 8.33, 7.87], [4.02, 8.399, 6.241], [4.667, 7.1, 5.504], [5.421, 1.825, 5.817], [1.115, 1.322, 7.996], [5.59, 9.854, 10.318], [2.792, 3.655, 7.831], [5.012, 0.698, 8.167], [2.661, 8.774, 8.893], [3.067, 4.83, 5.436], [4.474, 3.73, 12.334], [8.626, 5.834, 9.132], [5.589, 0.023, 19.795], [3.381, 2.128, 17.895], [1.761, 1.44, 23.411], [6.728, 7.283, 17.832], [4.73, 6.579, 18.343], [5.232, 5.097, 19.681], [7.01, 7.838, 22.984], [1.759, 5.252, 21.889], [0.01, 7.839, 22.987], [0.011, 2.588, 22.986], [7.011, 6.365, 21.596], [10.027, 9.482, 17.374], [0.01, 9.09, 21.402], [4.773, 8.994, 14.713], [0.011, 1.116, 21.596], [5.261, 6.693, 23.41], [0.011, 3.839, 21.404], [6.402, 8.494, 15.803], [8.758, 9.132, 23.358], [1.625, 9.941, 19.706], [1.718, 4.91, 19.758], [4.06, 3.506, 15.416], [8.759, 1.44, 23.41], [0.483, 1.454, 17.969], [3.511, 7.838, 22.987], [7.009, 1.115, 21.596], [5.173, 0.999, 18.034], [5.26, 5.251, 21.888], [9.204, 6.8, 16.352], [1.934, 2.269, 19.844], [5.329, 2.596, 19.364], [8.656, 4.702, 14.767], [1.76, 6.691, 23.412], [8.55, 7.74, 19.564], [5.259, 0.002, 21.886], [8.76, 6.691, 23.412], [5.012, 8.096, 19.576], [3.355, 5.025, 17.732], [3.508, 3.838, 21.405], [-0.215, 8.853, 19.329], [7.01, 9.089, 21.4], [8.557, 6.264, 18.157], [3.508, 9.088, 21.403], [8.768, 4.905, 19.713], [1.758, 9.133, 23.36], [1.759, 0.003, 21.887], [0.01, 6.366, 21.597], [8.76, 0.003, 21.885], [5.26, 1.442, 23.411], [5.259, 3.883, 23.362], [7.273, 10.085, 15.134], [8.778, -0.237, 19.635], [7.01, 2.587, 22.987], [3.51, 1.116, 21.597], [8.843, 2.333, 19.189], [3.51, 6.364, 21.6], [7.008, 3.838, 21.403], [1.757, 3.882, 23.363], [7.154, 3.503, 19.185], [8.76, 5.252, 21.888], [6.853, 8.904, 19.324], [0.171, 7.058, 18.472], [3.525, -0.308, 18.267], [2.905, 5.135, 15.578], [3.532, 3.597, 19.289], [8.76, 3.881, 23.36], [4.421, 7.44, 16.542], [8.732, 0.8, 17.737], [5.26, 9.133, 23.36], [0.201, 3.211, 19.395], [0.42, 7.97, 16.18], [3.51, 2.587, 22.988], [1.673, 6.012, 18.311], [8.72, 6.452, 14.636], [2.146, 8.77, 15.544], [2.165, 1.567, 15.589], [3.34, 6.647, 14.411], [0.459, 4.139, 17.659], [6.099, 0.68, 14.418], [4.866, 0.999, 15.856], [7.355, 4.646, 17.522], [6.919, 9.986, 17.635], [1.352, 4.152, 14.988], [2.807, 7.329, 18.89], [1.575, 6.392, 16.554], [10.139, 7.7, 14.223], [0.303, 8.361, 12.712], [7.649, 3.336, 15.702], [2.146, 0.906, 18.573], [7.15, 7.158, 14.664], [0.64, 2.732, 16.131], [7.012, 2.051, 17.536], [3.341, 8.915, 19.519]]}, "run_times": ["melt and quench of 2 cells with the learned potential PET-MAD, 64 runs (165 atoms): 2,112 to 6,407 s each on 4 vCPUs (AMD EPYC, Intel Xeon).", "r²SCAN relaxation, 128 runs (165 atoms): 99 to 1,020 s each on 16 vCPUs (AMD EPYC, Intel Xeon).", "HSE06 single point, 3 runs (165 atoms): 383 to 416 s each on 16 vCPUs (AMD EPYC)."]}